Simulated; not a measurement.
{"material": "amorphous Mo₅₈N₂₄Si₁₂B₆", "nominal_atomic_percent": {"B": 6.0, "Mo": 58.0, "N": 24.0, "Si": 12.0}, "how_its_cells_were_made": "The learned potential PET-MAD-S 1.6 cooled 6 melts of about 100 atoms (starting temperature 3400 to 3700 K) at 94 to 100 K/ps, with its pressure corrected to DFT's, to 45% of their starting temperature, and then to 300 K in a few ps. VASP, in r²SCAN at one k-point, without spin, then relaxed each glass's atoms and volume at 0 K. Springs keep nitrogen atoms from pairing while a cell is hot, so a real melt might lose that nitrogen as gas. So fast a quench leaves more disorder than a real glass has, and the composition may really crystallise or unmix. A quench can leave far fewer Si–N bonds than a sputtered film has.", "cell": "Number 5 of 6. One cell's values scatter about the glass's.", "atoms_in_the_cell": {"B": 6, "Mo": 58, "N": 24, "Si": 12}, "structure": {"method": "A learned potential's quench, relaxed in r²SCAN by VASP.", "cubic_cell_side_angstrom": 10.845, "positions_angstrom": {"B": [[6.62, 7.44, 2.07], [7.27, 7.4, 8.89], [3.12, 1.99, 6.36], [2.54, 9.92, 5.84], [1.11, 10.45, 10.03], [1.65, 7.11, 3.18]], "Mo": [[6.77, 5.29, 1.62], [4.83, 4.6, 3.96], [2.43, 3.42, 4.85], [5.26, 2.32, 5.78], [10.8, 8.73, 10.77], [3.66, 0.25, 7.49], [5.08, 9.66, 5.69], [8.38, 10.01, 1.78], [8.19, 1.84, 6.59], [10.56, 3.57, 1.95], [5.64, 9.07, 8.36], [10.6, 6.34, 1.84], [5.95, 0.43, 3.52], [1.25, 9.77, 7.83], [3.14, 6.39, 4.77], [2.6, 0.26, 1.06], [2.02, 7.32, 0.61], [6.09, 7.3, 4.22], [1.03, 8.01, 5.51], [1.84, 1.52, 9.25], [1.06, 7.24, 8.52], [2.14, 5.01, 2.4], [3.14, 8.86, 3.59], [4.33, 4.92, 0.08], [10.62, 0.65, 0.56], [4.34, 2.63, 2.01], [8.39, 7.38, 0.06], [7.03, 2.97, 3.62], [3.74, 3.22, 8.32], [6.09, 3.02, 10.51], [1.1, 1.0, 6.28], [3.12, 9.27, 9.92], [8.74, 4.26, 10.79], [8.02, 1.79, 1.39], [9.11, 7.82, 3.88], [3.32, 8.1, 7.13], [10.1, 0.51, 8.42], [4.35, 6.84, 2.18], [3.37, 0.69, 4.48], [9.43, 8.42, 8.44], [6.49, 0.17, 10.41], [0.43, 5.54, 4.55], [8.77, 0.93, 3.94], [9.65, 9.95, 5.9], [5.59, 7.45, 10.63], [5.54, 6.23, 8.01], [8.73, 5.67, 8.32], [9.79, 4.03, 6.5], [10.44, 3.12, 9.11], [8.85, 5.0, 3.83], [1.79, 4.57, 10.2], [7.64, 7.84, 6.6], [0.8, 1.29, 3.32], [6.76, 5.07, 5.82], [5.13, 9.48, 1.61], [0.54, 9.14, 2.58], [1.92, 5.15, 7.19], [5.98, 1.24, 8.15]], "N": [[10.57, 0.78, 4.93], [1.62, 3.53, 8.47], [6.36, 3.01, 1.69], [1.22, 3.27, 3.29], [9.1, 2.69, 3.05], [6.96, 1.45, 5.0], [8.24, 3.75, 5.33], [0.85, 4.11, 5.89], [3.35, 8.58, 1.48], [9.73, 2.53, 0.36], [10.28, 2.16, 7.21], [2.02, 10.55, 3.02], [7.85, 6.53, 4.87], [9.53, 8.09, 1.82], [4.34, 7.93, 5.16], [10.19, 0.03, 2.46], [4.88, 4.89, 2.0], [6.96, 8.47, 1.13], [2.9, 3.76, 1.0], [4.25, 0.72, 2.39], [6.64, 0.24, 1.58], [5.11, 9.43, 10.29], [10.6, 9.05, 4.41], [8.96, 5.03, 1.85]], "Si": [[10.11, 6.68, 6.56], [1.69, 2.45, 0.73], [7.43, 9.54, 4.59], [6.78, 5.38, 9.9], [6.3, 3.74, 7.92], [8.11, 1.91, 9.4], [7.71, 10.32, 7.57], [3.36, 6.6, 9.24], [4.28, 4.72, 6.41], [8.74, 10.18, 10.13], [4.16, 1.33, 10.05], [10.53, 6.03, 10.13]]}}, "density": {"method": "The volume that VASP's r²SCAN gave after the learned potential's quench.", "known_error": "Against 31 measured amorphous metals it was 3% high on average, and its root-mean-square error in a change was 9%.", "g_per_cm3": 8.21}, "resistivity": {"method": "Calculated by the Kubo–Greenwood formula, in r²SCAN without spin, by our plane-wave PAW DFT code, at 500 eV on a shifted 3×3×3 mesh. The formula's delta function is broadened to a half-width of 0.1 eV at 1/e of its height. The conductivity is averaged over the axes. The structure is VASP's relaxed one, with no thermal motion, so the temperature enters only by the Fermi function. Spin–orbit coupling, localisation beyond the cell, and a real sample's impurities, voids and surfaces are left out.", "known_error": "It narrowly missed our bar on 93 measured amorphous metals with under 40% of Mn, Fe and Co. It was about 10% low on average, and the root-mean-square error of the logarithm was 26% (32% among films), against 53% for one constant. By a split made afterwards, the 71 that are based on transition metals give 21% against 28%, with 83% of clearly different pairs in the right order, where our bar is 85%. All ten that measure over 300 µΩ cm came out at 0.4 to 0.7 of that. Only one of the 93 held nitrogen, and none was a boride or phosphide of an early transition metal.", "at_300_k_microohm_cm": 190.0, "at_other_broadenings_microohm_cm": {"0.05 eV": 209.0, "0.2 eV": 185.0, "0.4 eV": 176.0}, "notes_on_the_results": {"cautions": ["Among the checked alloys that were calculated at 100 to 200 µΩ cm, one constant did as well as this method (22%), so a small difference from another such alloy may not be real."]}}, "density_of_states": {"method": "Our sums over the same levels, in r²SCAN without spin, by our plane-wave PAW DFT code, each broadened by exp(−x²/s²) with s = 0.15 eV, and counting both spins.", "known_error": "It wasn't checked against measurements. A measured Sommerfeld coefficient is larger than the bare one, by the electrons' coupling to vibrations and spins.", "at_the_fermi_level_per_ev_and_atom": 0.5}, "run_times": ["r²SCAN ground state and Kubo–Greenwood sums in our DFT code (100 atoms): 178 s on 16 vCPUs (AMD EPYC)."]}